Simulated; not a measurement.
{"formula": "C8H10Br2CdN6O2", "space_group": "P-1", "property": "effective masses", "method": {"name": "r²SCAN+rVV10 without spin–orbit coupling or phonons, as the bare bands' conductivity masses, averaged over each edge's carriers at 300 K", "program": "The DFT code and BoltzTraP2 26.3.1"}, "notes": ["A carrier's mass is the harmonic mean over directions.", "The distance to the next band is the least at one k-point, among the states within 0.1 eV of the edge.", "A density-of-states mass gives the effective density of states at 300 K, and can lie under the conductivity mass where a band isn't parabolic.", "Values are capped at 50 mₑ. A heavier mass is only rough, and the interpolation's noise can make it far too light.", "Coordinates of k are in the reciprocal axes of the conventional cell.", "The remaining notes are on the crystal's structure and ground state.", "In a crystal of molecules, the gap in r²SCAN+rVV10 was typically 35 to 45% narrower than by G₀W₀ in our tests."], "structure": {"cell": {"a": 7.096, "b": 7.842, "c": 12.212, "alpha": 87.68, "beta": 73.87, "gamma": 87.82}, "sites": [["Cd", "2i", 0.1215, 0.3598, 0.2494], ["C", "2i", 0.0094, 0.1987, 0.9112], ["C", "2i", 0.0292, 0.7248, 0.9809], ["C", "2i", 0.0763, 0.0235, 0.3607], ["C", "2i", 0.1763, 0.1018, 0.8768], ["C", "2i", 0.2648, 0.1582, 0.0453], ["C", "2i", 0.2948, 0.8113, 0.407], ["C", "2i", 0.3936, 0.0971, 0.3622], ["C", "2i", 0.4381, 0.9263, 0.392], ["O", "2i", 0.0826, 0.9393, 0.6598], ["O", "2i", 0.3817, 0.139, 0.1046], ["N", "2i", 0.0987, 0.2558, 0.0822], ["N", "2i", 0.1172, 0.8594, 0.3933], ["N", "2i", 0.1936, 0.6337, 0.9395], ["N", "2i", 0.2146, 0.1422, 0.3512], ["N", "2i", 0.3003, 0.0807, 0.9427], ["N", "2i", 0.4715, 0.7843, 0.6556], ["H", "2i", 0.0147, 0.7696, 0.3966], ["H", "2i", 0.0919, 0.783, 0.1402], ["H", "2i", 0.2151, 0.0366, 0.7969], ["H", "2i", 0.2226, 0.5778, 0.8634], ["H", "2i", 0.294, 0.6165, 0.9842], ["H", "2i", 0.3126, 0.6787, 0.4309], ["H", "2i", 0.3372, 0.8136, 0.6451], ["H", "2i", 0.4249, 0.0019, 0.9196], ["H", "2i", 0.4183, 0.1102, 0.5992], ["H", "2i", 0.4982, 0.3375, 0.3228], ["Br", "2i", 0.1807, 0.461, 0.6335], ["Br", "2i", 0.3995, 0.5812, 0.1769]], "relaxed_in": "r²SCAN+rVV10", "starting_structure": "a measured one from the Crystallography Open Database"}, "values": {"electron_mass_mₑ": 8.5, "electron_masses_by_direction_mₑ": {"at 7° from [10−1]": 5.0, "at 20° from a": 10, "at 8° from the normal to the ac plane": 18}, "electron_density_of_states_mass_mₑ": 7.2, "effective_density_of_conduction_states_at_300_K_per_cm3": 4.8e+20, "conduction_bottom_at": "zone-boundary point k = (0, 0.5, 0)", "distance_to_the_next_conduction_band_eV": 0.01, "hole_mass_mₑ": 9.0, "hole_masses_by_direction_mₑ": {"at 4° from a": 3.9, "at 5° from the normal to the ac plane": 17, "at 5° from the normal to the ab plane": "over 50"}, "hole_density_of_states_mass_mₑ": 7.8, "effective_density_of_valence_states_at_300_K_per_cm3": 5.5e+20, "valence_top_at": "zone-boundary point k = (0.5, 0, 0)", "distance_to_the_next_valence_band_eV": 0.0}, "ground_state": {"method": "r²SCAN+rVV10", "program": "dft", "energy_above_hull_meV_per_atom": 99, "magnetic_order": "none"}, "notes_on_the_results": {"notes": ["Holes, whose edge lies at the zone-boundary point k = (0.5, 0, 0): 3.85 mₑ at 4° from a, 17.1 at 5° from the normal to the ac plane and 65 at 5° from the normal to the ab plane, with a harmonic mean of 9.00. Their density-of-states mass, with all bands and valleys, is 7.84 mₑ. At the edge's own wavevector, the next band lies 0.16 eV lower. Among the states within 0.1 eV of the edge, that vertical distance falls to zero."], "on_the_method": {"known_error": "We have no test on crystals of molecules or on bands as narrow as its electrons' and holes', whose masses depend strongly on the functional, and whose real carriers often hop as small polarons."}}, "run_times": {"this_property": ["r²SCAN+rVV10 single point with band energies, 5 runs (58 atoms, 18 k-points): from 29 s (bands at 46 k-points) to 1.9 min (bands at 320 k-points) on 16 vCPUs (Intel Xeon), summing to 6.2 min.", "BoltzTraP2, band interpolation and Boltzmann transport (58 atoms, 10 bands, 403 irreducible k-points): 5 s on 4 vCPUs (Intel Xeon).", "Together these used 1.7 vCPU-hours."]}}